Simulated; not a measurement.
{"defect": "C in place of Ge", "passivant": "H", "place": "3.6 Å into the Ge from interface 1, Ge(001) under GeO₂", "stack": "GeO₂ on Ge(001)", "series": ["H beside an impurity on one Ge site of Ge (at Ge74) in a stack of GeO₂ on Ge(001), by the impurity"], "model": "The clean cell has 193 atoms and is 11.4 × 11.4 Å in the plane. It repeats 18 Å of Ge and 11 Å of amorphous GeO₂, with no vacuum. In the plane the Ge has r²SCAN's lattice constant (a = 5.677 Å). The film is one small, fully bonded network of about 3.6 g/cm³, which stands in for the glass. The channel's atoms with one, two and three bonds to O number 4, 4 and 0 at interface 1, and 1, 4 and 3 at interface 2. The cell is one of 48 networks that were annealed by switching bonds under a model of springs, with six H atoms on chosen sorts of site. The learned potential PET-MAD relaxed the lowest, and r²SCAN chose among eight for a low energy, a clean gap, a small field in the channel and a usual density. The cell was aged until 47 anneals and pushes with PET-MAD proposed nothing that r²SCAN put 0.01 eV lower. r²SCAN then relaxed its atoms and its period. A real interface has many local structures, and this is only one.", "method": "Plane-wave PAW DFT in our DFT code, with waves that fade out about a cutoff of 510 eV and end at 561, the one k-point (¼, ¼, ¼) and 0.01 eV of Gaussian smearing. The meta-GGA r²SCAN and the screened hybrid HSE06 each relaxed all the atoms, at a fixed lattice. The learned potential PET-MAD, which knows no charge, relaxed 46 starts of the bare defect and 78 with the passivant, and proposed their forms. Rough neutral single points, and then the relaxed states' orbitals, suggested which charges could be stable with the Fermi level between about -0.2 and 1.2 eV on HSE06's scale below. No charge past ±4 was tried, nor past ±2 in a cell that differs from the clean one only by an O atom or an added H. r²SCAN relaxed the likeliest forms, and any that were built by rule, with the charge 0, −1 or −2 when bare and +1, 0, −1, −2 or −3 with the passivant. In each charge that the bare defect or the passivated one held, it also relaxed any new form among the lowest two that another learned potential found from those forms and 32 or more distortions. For the bare and the passivated defect that search had two rounds, whose starts and forms are counted together, repeats included. The second had more and other distortions, and handed up to twice as many forms to r²SCAN. HSE06 relaxed the lowest of them, and further starts. Each charge's lowest state was then solved again with a free spin and a search for lower electronic states. A charge counts only if it stays at the defect, and its periodic images are removed by this study's own solution of Komsa and Pasquarello's model for layered dielectrics. The single points are only of the charges that HSE06 holds. So small a cell can't show a shallow level. A layer's band edges are calculated apart, in the same functional on a k-mesh, and lined up by the potential at its inner atoms. They are the bulk material's, and lack a thin layer's confinement, though a monolayer's are those of the lone sheet. A crystal's have r²SCAN's shift from spin–orbit coupling, which nothing else has, and a glass's lie in the tails of its bands. No energy has vibrations or temperature.", "known_errors": "Against 10 measured activation energies of H₂'s reaction with dangling bonds and of the H's loss, with zero-point terms, HSE06 was 0.35 eV off on average (16% of their size). That missed our marks, but beat predicting no change between like cases. The others' mean misses were: HISS 0.36 eV (17%), r²SCAN 0.39 eV (18%). At the Si and Ge of a channel, its barriers counted from H₂ in the gas were on average 0.33 eV too low (21%), and its energies to free an H atom 0.48 eV too high (18%). Some of the measured barriers count from H₂ dissolved in the oxide, which could move that first error by 0.1 eV (6%) either way. Those are all in Si, SiGe, SiC or SiO₂, and no other material's, passivant's or step's energy was checked. r²SCAN's anharmonic X–H stretches were on average 2.6% from 12 measured ones, some of them on free surfaces. That failed our check, as it did no better between like cases than predicting no change. Against 10 measured levels of dangling bonds at Si and SiC under SiO₂, HSE06 was 0.58 eV off on average (28% of the gap). That failed our check, as it did no better between like cases than predicting no change. On Si its +1/0 levels were on average 0.31 eV too low (28%), and its 0/−1 levels 0.13 eV too high (12%). On SiC those of a C adatom over a second-layer C, which may not be the measured centre, were 2.01 eV too high (62%). Against 46 measured levels of main-group defects in bulk crystals, placed in the middle of such stacks' channels, HSE06 gave a value for 43, and was 0.13 eV off on average (7% of the gap). That missed our marks, but beat predicting no change between like cases. Against 24 measured levels of transition metals placed likewise, HSE06 was 0.18 eV off on average (13% of the gap). That passed our check. Against 9 measured levels in insulators, which are less surely assigned, HSE06 gave a value for 7, and was 0.54 eV off on average (8% of the insulator's calculated gap), mostly too low. That missed our marks, but beat predicting no change between like cases. Against 36 measured valence offsets at insulators, HSE06 was 0.73 eV off on average (36% of their size), mostly too low. That missed our marks, but beat predicting no change between like cases. HSE06's isotropic hyperfine couplings were a median of 22% from 9 measured ones. That missed our marks, but beat predicting no change between like cases. This stack's HSE06 barrier for holes from Ge into amorphous GeO₂, as a mean over its interfaces, is 0.64 eV (16%) under the median of 3 laboratories' measurements, which span 0.9 eV. A 4×4 k-mesh moved r²SCAN's formation energies of seven defects by up to 0.03 eV (about 1%) in a stack on Si that is 12 Å wide, and a Si vacancy's by 0.18 eV (about 5%) in one of 11 Å. The search for forms had one round unless the method says two, and it can miss a lower one, above all in a glass. After one round, a harder search put some charge over 0.1 eV lower in r²SCAN in 18 of 70 random defects, by 0.55 eV on average (19% of those formation energies) and up to 1.3. After two, a third round did so in 8 of 50 others, by 0.47 eV on average (23% of those formation energies) and up to 1.0. A state with fewer than two unpaired electrons had our DFT code's light search for lower electronic states, and its standard one lowered none of 180 such states. In 139 defects, VASP's r²SCAN levels on the same structures differed by 0.02 eV on average (0.8% of the first layer's HSE06 gap). In 73 cases drawn at random, a wider search from another seed found a passivated form over 0.1 eV lower in r²SCAN for 21, by up to 3.44 eV (74% of its binding energy). In 69 cases, VASP's r²SCAN binding energy on the same structures differed by 0.03 eV on average (0.5%).", "notes": ["The lone interstitial: In HSE06's charge +1 it brings the new bonds Ge50–H194 and Ge58–H194. In HSE06's charge −1 it brings the new bond Ge58–H194.", "Bare: At a level outside the gap of Ge, one of the two charges would in time give its carrier to those bands. It stays at the defect here, since this thin cell's gap is wider or its own atoms hold it."], "conventions": "Edges, levels and orbitals count from each functional's own valence edge of Ge, where that layer comes nearest to the bare defect, though a lone interstitial inside that layer counts from the edge at its own place. A built-in field makes that edge vary with depth, which moves any energy that changes the charge. A binding energy is what it takes to remove the passivant, and a reaction energy is negative where passivation gives energy off. An energy at an edge or at mid-gap has the Fermi level there in Ge, and each defect in its lowest held charge. Atoms keep their numbers in the clean stack, added ones follow those, and z runs across the layers. Each near atom is at its periodic image nearest the defect, so a bond may cross the cell's edge. An IAO charge is an atom's charge in our DFT code's intrinsic atomic orbitals.", "band_edges_eV": {"HSE06": {"Ge": {"valence": 0.0, "conduction": 0.67}, "amorphous GeO₂": {"valence": -3.54, "conduction": 1.65}}, "HISS": {"Ge": {"valence": 0.0, "conduction": 0.93}, "amorphous GeO₂": {"valence": -4.04, "conduction": 2.24}}, "TASK": {"Ge": {"valence": 0.0, "conduction": 0.73}, "amorphous GeO₂": {"valence": -3.12, "conduction": 2.11}}, "r²SCAN": {"Ge": {"valence": 0.0, "conduction": 0.26}, "amorphous GeO₂": {"valence": -2.87, "conduction": 1.07}}, "G₀W₀ from HSE06, in the bulk crystal, on HSE06's scale, with no like correction to the defect's levels": {"known_error": "G₀W₀'s edges aren't shown to be better than the hybrids'.", "Ge": {"valence": -0.51, "conduction": 0.27}}}, "binding_energy_eV": {"against a free H atom": {"with both in charge 0": {"HSE06": 2.6, "HISS": 2.82, "r²SCAN": 2.69}, "with both in charge −1": {"HSE06": 3.34, "HISS": 3.6}, "at the valence edge": {"HSE06": 2.6, "HISS": 2.82, "r²SCAN": 2.74}, "at mid-gap": {"HSE06": 2.79, "HISS": 2.9, "r²SCAN": 2.87}, "at the conduction edge": {"HSE06": 3.12, "HISS": 3.37, "r²SCAN": 3.0}}, "against interstitial H, as found at one place 6.3 Å into the Ge": {"at the valence edge, where HSE06 gives that the charge +1": {"HSE06": 1.6, "r²SCAN": 1.78}, "at mid-gap, where HSE06 gives that the charge −1": {"HSE06": 2.12, "r²SCAN": 2.05}, "at the conduction edge, where HSE06 gives that the charge −1": {"HSE06": 2.12, "r²SCAN": 2.12}}}, "reaction_energy_at_mid-gap_eV": {"exchanging atoms with H₂ molecules": {"HISS": -0.64, "r²SCAN": -0.54}}, "effect on the gap of Ge": {"bare, it is neutral across the gap; with the passivant, it has a deep level in the gap": ["HSE06", "HISS"], "bare, it has a deep level in the gap; with the passivant, it has a deep level in the gap": ["TASK"], "bare, it is neutral across the gap; with the passivant, it has the charge −1 across the gap, as a fixed charge or an ionised acceptor": ["r²SCAN"]}, "lowest_held_charges_as_the_Fermi_level_rises_through_that_gap": {"bare": {"HSE06": ["0"], "HISS": ["0"], "r²SCAN": ["0"]}, "passivated": {"HSE06": ["0", "−1"], "HISS": ["0", "−1"], "TASK": ["0", "−1"], "r²SCAN": ["−1"]}}, "charge_transition_levels_eV": {"bare": {"0/−1, which are never the lowest together in HSE06": {"HSE06": 0.89, "HISS": 1.16, "TASK": 0.78}}, "passivated": {"0/−1": {"HSE06": 0.15, "HISS": 0.39, "TASK": 0.04, "r²SCAN": -0.05}}}, "agreement_of_the_functionals": {"spread_of_the_binding_energy_at_mid-gap": "0.11 eV, or 4% of HSE06's binding energy", "all_give_the_reaction_with_the_elements_one_sign": true}, "bare_at_mid-gap_in_HSE06": [{"charge": "0", "net_spin_moment_mu_B": 0, "atoms": [{"atom": "C194", "bonds_angstrom": {"Ge82": 2.087, "Ge65": 2.101, "Ge68": 2.104, "Ge83": 2.154}, "bond_angles_degrees": [107.7, 107.8, 109.0, 109.7, 111.0, 111.5]}], "new_bonds_angstrom": {"Ge65–C194": 2.1, "Ge68–C194": 2.1, "Ge82–C194": 2.09, "Ge83–C194": 2.15}, "largest_move_of_a_host_atom_angstrom": {"within 5 Å": 0.47, "beyond": 0.53}, "included_correction_for_periodic_images_eV": 0.0}], "passivated_in_HSE06": [{"charge": "0", "net_spin_moment_mu_B": 1, "atoms": [{"atom": "C194", "bonds_angstrom": {"H195": 1.103, "Ge65": 2.039, "Ge68": 2.05, "Ge82": 2.05}, "bond_angles_degrees": [102.3, 102.5, 103.1, 113.4, 115.7, 117.0], "iao_charge": -0.71}, {"atom": "H195", "bonds_angstrom": {"C194": 1.103}, "iao_charge": 0.17}, {"atom": "Ge83", "bonds_angstrom": {"Ge89": 2.418, "Ge92": 2.449, "Ge75": 2.495}, "bond_angles_degrees": [95.4, 117.4, 125.8], "iao_charge": -0.09, "iao_charge_in_the_clean_stack": -0.06}], "new_bonds_angstrom": {"Ge65–C194": 2.04, "Ge68–C194": 2.05, "Ge82–C194": 2.05, "C194–H195": 1.1}, "largest_move_of_a_host_atom_angstrom": {"beyond": 0.32}, "hirshfeld_spins": {"Ge83": 0.49}, "hyperfine_couplings_MHz": [{"atom": "Ge83", "isotope": "Ge-73", "isotropic": -78.3, "principal_values": [-131.4, -52.4, -51.0]}, {"atom": "C194", "isotope": "C-13", "isotropic": 39.4, "principal_values": [33.4, 33.6, 51.3]}, {"atom": "Ge92", "isotope": "Ge-73", "isotropic": -27.9, "principal_values": [-31.5, -26.7, -25.4]}, {"atom": "Ge96", "isotope": "Ge-73", "isotropic": -20.4, "principal_values": [-26.0, -17.8, -17.4]}], "localised_orbitals": [{"spin": "down", "filling": 0.0, "largest_shares": {"Ge83": 0.29, "H195": 0.09, "Ge92": 0.07}}], "included_correction_for_periodic_images_eV": 0.0}, {"charge": "−1", "net_spin_moment_mu_B": 0, "atoms": [{"atom": "C194", "bonds_angstrom": {"H195": 1.096, "Ge65": 2.022, "Ge68": 2.037, "Ge82": 2.049}, "bond_angles_degrees": [100.0, 100.5, 101.6, 113.4, 118.0, 118.5], "iao_charge": -0.72}, {"atom": "H195", "bonds_angstrom": {"C194": 1.096}, "iao_charge": 0.18}], "new_bonds_angstrom": {"Ge65–C194": 2.02, "Ge68–C194": 2.04, "Ge82–C194": 2.05, "C194–H195": 1.1}, "largest_move_of_a_host_atom_angstrom": {"within 5 Å": 0.61, "beyond": 0.42}, "included_correction_for_periodic_images_eV": 0.03, "near_atoms_angstrom": {"H195": [-0.29, -0.27, 0.2], "C194": [0.37, 0.37, -0.41], "Ge82": [1.41, 1.33, 1.07], "Ge68": [1.45, -1.05, -1.38], "Ge65": [-0.99, 1.44, -1.46], "Ge83": [-1.26, -1.41, 1.85], "Ge75": [-2.59, -2.71, 0.1], "Ge73": [-2.57, 2.78, -0.09], "Ge93": [2.82, -0.07, 2.57], "Ge57": [-2.6, 0.1, -2.81], "Ge60": [0.15, -2.61, -2.84], "Ge79": [2.79, -2.69, 0.01], "Ge90": [0.37, 3.11, 2.55], "Ge77": [2.97, 2.89, -0.07], "Ge61": [2.96, 0.13, -2.91], "Ge58": [0.2, 2.99, -2.91], "Ge89": [-3.38, 2.66], "Ge92": [-0.13, -3.02, 3.27], "Ge72": [-4.04, -1.33, -1.4]}}], "hydrogen's_vibrations_in_r²SCAN": {"charge": "−1", "stretches_with_only_that_bond's_atoms_moving_per_cm": [{"bond": "C194–H195", "length_angstrom": 1.099, "with_H": {"harmonic": 2861, "anharmonic_fundamental": 2651}, "with_D": {"harmonic": 2101, "anharmonic_fundamental": 1989}}], "harmonic_modes_of_its_H_with_all_other_atoms_held_per_cm": [935, 974, 2757], "their_zero_point_energy_eV": {"H": 0.289, "D": 0.205}}, "higher_forms_with_the_passivant": {"charge 0": {"r²SCAN": [{"eV_higher": 0.28, "net_spin_moment_mu_B": 1, "new_bonds_angstrom": {"Ge68–C194": 2.08, "Ge82–C194": 2.06, "Ge83–C194": 2.09, "C194–H195": 1.11}}, {"eV_higher": 0.45, "net_spin_moment_mu_B": 1, "new_bonds_angstrom": {"Ge65–C194": 2.04, "Ge68–C194": 2.05, "Ge82–Ge83": 2.56, "Ge82–C194": 2.01, "C194–H195": 1.1}, "broken_bonds_angstrom": {"Ge77–Ge82": 3.93}}, {"eV_higher": 0.53, "net_spin_moment_mu_B": 1, "new_bonds_angstrom": {"Ge65–C194": 2.06, "Ge68–C194": 2.06, "Ge82–C194": 2.06, "C194–H195": 1.1}}]}, "charge −1": {"HSE06": [{"eV_higher": 0.21, "net_spin_moment_mu_B": 0, "new_bonds_angstrom": {"Ge65–C194": 2.03, "Ge68–C194": 2.04, "Ge82–Ge83": 2.6, "Ge82–C194": 2.01, "C194–H195": 1.1}, "broken_bonds_angstrom": {"Ge77–Ge82": 3.46}}], "r²SCAN": [{"eV_higher": 0.2, "net_spin_moment_mu_B": 0, "new_bonds_angstrom": {"Ge65–C194": 2.04, "Ge68–C194": 2.04, "Ge82–Ge83": 2.59, "Ge82–C194": 2.02, "C194–H195": 1.1}, "broken_bonds_angstrom": {"Ge77–Ge82": 3.51}}, {"eV_higher": 0.24, "net_spin_moment_mu_B": 0, "new_bonds_angstrom": {"Ge65–C194": 2.05, "Ge68–C194": 2.06, "Ge82–C194": 2.05, "C194–H195": 1.1}}, {"eV_higher": 0.37, "net_spin_moment_mu_B": 0, "new_bonds_angstrom": {"Ge65–C194": 2.03, "Ge68–C194": 2.03, "Ge82–Ge83": 2.65, "Ge82–C194": 2.06, "C194–H195": 1.1}, "broken_bonds_angstrom": {"Ge77–Ge82": 3.41}}, {"eV_higher": 0.45, "net_spin_moment_mu_B": 0, "new_bonds_angstrom": {"Ge68–C194": 2.07, "Ge82–C194": 2.05, "Ge83–C194": 2.07, "C194–H195": 1.11}}, {"eV_higher": 0.62, "net_spin_moment_mu_B": 0, "new_bonds_angstrom": {"Ge65–C194": 2.04, "Ge68–C194": 2.05, "Ge83–C194": 2.1, "C194–H195": 1.1}}, {"eV_higher": 1.76, "net_spin_moment_mu_B": 0, "new_bonds_angstrom": {"Ge65–C194": 2.14, "Ge65–H195": 1.65, "Ge68–C194": 2.07, "Ge82–C194": 2.1, "Ge83–C194": 2.12}}, {"eV_higher": 1.81, "net_spin_moment_mu_B": 0, "new_bonds_angstrom": {"Ge65–C194": 2.13, "Ge65–H195": 1.85, "Ge68–C194": 2.14, "Ge68–H195": 1.78, "Ge82–C194": 2.06, "Ge83–C194": 2.11}}]}}, "charges_tried_and_not_held_with_the_passivant": {"r²SCAN": {"−2": "an electron lay in the stack's own empty states, wholly or in part", "−3": "an electron lay in the stack's own empty states, wholly or in part"}}, "run_times": ["r²SCAN relaxation in our DFT code, 30 runs (193 to 194 atoms): 119 to 2,552 s each on 16 vCPUs (AMD EPYC, AMD EPYC 9755, Intel Xeon).", "search of the defect's forms with the learned potential PET-MAD, 6 runs (193 to 194 atoms): 103 to 215 s each on 16 vCPUs (Intel Xeon).", "r²SCAN single point with a search for lower states in our DFT code, 6 runs (193 to 194 atoms): 159 to 633 s each on 16 vCPUs (AMD EPYC, Intel Xeon, Intel Xeon Platinum 8488C).", "r²SCAN rough single points on the proposed forms in our DFT code, 16 runs (193 to 194 atoms): 86 to 217 s each on 16 vCPUs (AMD EPYC, AMD EPYC 9755, Intel Xeon, Intel Xeon 6975P-C).", "r²SCAN relaxation in our DFT code, 50 runs (193 to 194 atoms): 12 to 28 s each on one H100.", "relaxations with a learned potential, and not DFT, 16 runs (193 to 194 atoms): 4 to 13 s each on one shared H100.", "r²SCAN single point with a search for lower states in our DFT code, 6 runs (193 to 194 atoms): 13 to 28 s each on one H100.", "HSE06 relaxation in our DFT code, 5 runs (193 to 194 atoms): 317 to 1,253 s each on 32 vCPUs (AMD EPYC, AMD EPYC 9755, Intel Xeon).", "HSE06 single point with a search for lower states in our DFT code (193 atoms): 48 s on one H200.", "HSE06 relaxation in our DFT code, 9 runs (193 to 194 atoms): 18 to 55 s each on one H100.", "HSE06 single point with a search for lower states in our DFT code, 8 runs (193 to 194 atoms): 42 to 50 s each on one H100.", "HISS single point with a search for lower states in our DFT code, 5 runs (193 to 194 atoms): 60 to 74 s each on one H100.", "HISS single point with a search for lower states in our DFT code (193 atoms): 60 s on one H200.", "TASK single point with a search for lower states in our DFT code, 5 runs (193 to 194 atoms): 14 to 17 s each on one H100.", "TASK single point with a search for lower states in our DFT code (193 atoms): 150 s on 16 vCPUs (AMD EPYC).", "r²SCAN displacements of hydrogen in our DFT code (194 atoms): 1,128 s on 16 vCPUs (AMD EPYC 9755)."]}